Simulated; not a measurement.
{"material": "Er₂Pt on 3C-SiC(001)", "family": "contacts to silicon carbide", "design": {"semiconductor": "3C-SiC", "face": "(001)", "contact": "Er2Pt"}, "name": "Er₂Pt on 3C-SiC(001)", "semiconductor": "3C-SiC", "semiconductor_face": "(001)", "contact": "Er2Pt", "contact_structure": "relaxed from COD 1524412", "contact_space_group": "Pnma", "spin": "none, so any magnetic order is left out", "terminating_element": null, "segregated_element": null, "method": "Periodic cells of alternating semiconductor and contact, each with two interfaces and its own orientation of the contact, which takes the strain. The learned potential PET-MAD chose each cell's endings and arrangement. Our DFT code then relaxed all but the semiconductor's middle in r²SCAN (PAW, 480 eV). A barrier joins r²SCAN's Fermi level to the bulk's HSE06 band edges through the electrostatic potential in that middle, with spin–orbit coupling in the valence edge. It and the interface energy are means of the cell's two interfaces. The interface energy is against the bulk semiconductor and the strained contact, whose strain energy is the learned potential's, at the chemical potentials given, which are in the middle of any range that is left free, and against the pure element for any added atoms. That with no reservoir has each cell at the potentials that favour it least, of those that the two crystals allow. A relaxation has settled once its forces are under 0.12 eV/Å and the next step promises under 0.03 eV, or once they are under 0.35 eV/Å and two steps have gained under 0.03 eV.", "check_against_measurements": {"summary": "This method failed its comparison with measurements on such contacts. Against 8 published barriers of cleanly laid or reacted contacts on bare 6H-SiC, it was 0.39 eV off (root mean square), and 0.18 eV too high on average. Seven more, on oxygen-covered 3C-SiC, were 0.71 eV too low. Over all 15, the difference between two contacts was 0.51 eV off, which is worse than the 0.41 eV of predicting none, and had the right sign in only 12 of 23 pairs that differ by 0.2 eV or more. Most compounds, and interface energies, are unchecked. The calculated gaps are 0.11 to 0.14 eV under the measured ones in Hara's thesis (Kyoto University). So these values are this method's, and aren't known to be a real contact's.", "properties": {}}, "known_limit": "Where our DFT code holds a lanthanide's 4f shell in the core, it uses pslibrary's PAW files with an added f projector. That projector was set by agreement with VASP, so a repeat in VASP isn't wholly independent.", "notes": ["with one cell, the barrier is that of the arrangement found, and another search could give a different one", "the 4f electrons of Er are held in the core, as for a trivalent atom", "every interface is clean and at 0 K; the search lets the outer 3 to 4 Å of each crystal mix, which for a reactive metal can take up most or all of the contact, as that may be only 11 Å thick", "the search is short and can miss the lowest arrangement, and the barriers have no image lowering or band bending", "the k-mesh is shifted to leave out the zone's centre, so states at a band's very edge aren't sampled; a negative barrier means that the Fermi level lies in the band, and its size is rough", "VASP supplied the band edges' small steps from the k-mesh to the true extrema, and the spin–orbit shift", "the learned potential was given Y in place of Er"], "electron_barrier_eV": 0.5, "hole_barrier_eV": 1.72, "hse06_band_gap_eV": 2.22, "interface_energy_J_per_m2": 1.56, "interface_energy_with_no_reservoir_J_per_m2": 2.24, "values_are": "means over the cells", "cells_without_a_result": 0, "barrier_standard_error_eV": 0.27, "barrier_standard_error_is": "from the 0.27 eV by which such a contact's cells usually scatter", "chemical_potentials_against_the_elements_eV": {"Si": -0.36, "C": -0.36, "Er": -0.82, "Pt": -1.63}, "cells": [{"contact_face": "(110)", "contact_strains_percent": [2.9, 0.5], "area_angstrom2": 75.8, "formula": "C80Er26Pt15Si89", "electron_barrier_eV": 0.5, "hole_barrier_eV": 1.72, "interface_energy_J_per_m2": 1.56, "rough_electron_barriers_at_the_semiconductors_upper_and_lower_faces_from_the_field_in_its_middle_eV": [0.27, 0.73], "k_mesh": [4, 4, 1], "largest_force_eV_per_angstrom": 0.076, "relaxation_settled": true, "thickest_mixed_layer_angstrom": 0.6, "contact_atoms": 41, "contact_atoms_over_3.6_angstrom_from_the_semiconductors": 25, "structure_from_the_learned_potential": {"lattice_angstrom": [[6.157, 6.157, 0.0], [-6.157, 6.157, 0.0], [0.893, -0.384, 37.45]], "species": ["Er", "Er", "Pt", "Pt", "Er", "Er", "Er", "Er", "Er", "Pt", "Pt", "Pt", "Si", "Si", "Si", "Si", "Si", "Si", "Si", "Si", "C", "C", "C", "C", "C", "C", "C", "C", "Si", "Si", "Si", "Si", "Si", "Si", "Si", "Si", "C", "C", "C", "C", "C", "C", "C", "C", "Si", "Si", "Si", "Si", "Si", "Si", "Si", "Si", "C", "C", "C", "C", "C", "C", "C", "C", "Si", "Si", "Si", "Si", "Si", "Si", "Si", "Si", "C", "C", "C", "C", "C", "C", "C", "C", "Si", "Si", "Si", "Si", "Si", "Si", "Si", "Si", "C", "C", "C", "C", "C", "C", "C", "C", "Si", "Si", "Si", "Si", "Si", "Si", "Si", "Si", "C", "C", "C", "C", "C", "C", "C", "C", "Si", "Si", "Si", "Si", "Si", "Si", "Si", "Si", "C", "C", "C", "C", "C", "C", "C", "C", "Si", "Si", "Si", "Si", "Si", "Si", "Si", "Si", "C", "C", "C", "C", "C", "C", "C", "C", "Si", "Si", "Si", "Si", "Si", "Si", "Si", "Si", "C", "C", "C", "C", "C", "C", "C", "C", "Si", "Si", "Si", "Si", "Si", "Si", "Si", "Si", "C", "C", "C", "C", "C", "C", "C", "C", "Si", "Si", "Si", "Si", "Si", "Si", "Si", "Si", "Er", "Er", "Si", "Pt", "Pt", "Er", "Er", "Er", "Er", "Pt", "Pt", "Er", "Er", "Er", "Er", "Pt", "Pt", "Er", "Er", "Er", "Er", "Pt", "Pt", "Er", "Er", "Er", "Er", "Pt", "Pt", "Er"], "cartesian_positions_angstrom": [[-3.284, 8.238, -15.116], [3.217, 8.043, -15.026], [0.797, 6.599, -14.275], [-4.18, 4.335, -14.669], [6.0, 6.056, -14.36], [2.909, 5.042, -12.963], [-0.049, 2.774, -12.813], [0.11, 8.981, -12.636], [-3.044, 5.67, -12.514], [-3.196, 8.33, -12.122], [3.21, 7.737, -12.133], [-0.092, 5.239, -12.03], [4.388, 4.608, -10.439], [1.476, 7.676, -10.389], [-4.436, 4.571, -10.366], [1.335, 1.573, -10.37], [-1.351, 1.53, -10.364], [-1.415, 7.711, -10.399], [1.651, 4.64, -10.341], [-1.644, 4.612, -10.275], [-4.627, 6.161, -9.298], [4.626, 6.141, -9.292], [-1.539, 9.247, -9.28], [1.547, 9.214, -9.253], [1.517, 3.09, -9.247], [1.541, 6.171, -9.238], [-1.529, 3.057, -9.236], [-1.543, 6.188, -9.242], [-0.001, 12.294, -8.191], [-0.003, 9.25, -8.183], [3.09, 6.168, -8.177], [-3.081, 9.232, -8.181], [-3.089, 6.181, -8.179], [3.083, 9.221, -8.164], [0.0, 6.168, -8.16], [0.0, 3.088, -8.146], [-3.082, 4.626, -7.095], [3.083, 4.622, -7.093], [0.0, 1.528, -7.088], [-0.003, 7.711, -7.083], [0.002, 10.776, -7.084], [-3.086, 7.705, -7.08], [3.084, 7.693, -7.073], [-0.004, 4.629, -7.071], [-1.539, 10.776, -5.994], [-1.542, 7.701, -5.992], [-4.617, 4.619, -5.993], [1.538, 7.699, -5.99], [-1.545, 4.624, -5.99], [1.536, 1.538, -5.989], [1.543, 4.622, -5.991], [-1.535, 1.536, -5.988], [-1.54, 3.08, -4.902], [-1.541, 6.162, -4.9], [-4.618, 6.157, -4.9], [1.538, 3.081, -4.902], [1.539, 6.16, -4.9], [1.54, 9.238, -4.901], [-1.54, 9.239, -4.901], [4.618, 6.156, -4.899], [0.0, 0.0, -3.81], [0.0, 3.079, -3.81], [-3.079, 3.079, -3.81], [-3.079, 6.157, -3.81], [3.079, 3.079, -3.81], [3.079, 6.157, -3.81], [0.0, 6.157, -3.81], [0.0, 9.236, -3.81], [0.0, 1.539, -2.721], [0.0, 4.618, -2.721], [-3.079, 4.618, -2.721], [-3.079, 7.696, -2.721], [3.079, 4.618, -2.721], [3.079, 7.696, -2.721], [0.0, 7.696, -2.721], [0.0, 10.775, -2.721], [1.539, 10.775, -1.633], [1.539, 1.539, -1.633], [4.618, 7.696, -1.633], [-1.539, 4.618, -1.633], [-1.539, 7.696, -1.633], [4.618, 4.618, -1.633], [1.539, 4.618, -1.633], [1.539, 7.696, -1.633], [-4.618, 6.157, -0.544], [1.539, 3.079, -0.544], [-1.539, 3.079, -0.544], [-1.539, 6.157, -0.544], [-1.539, 9.236, -0.544], [4.618, 6.157, -0.544], [1.539, 6.157, -0.544], [1.539, 9.236, -0.544], [-3.079, 3.079, 0.544], [-3.079, 6.157, 0.544], [0.0, 0.0, 0.544], [0.0, 3.079, 0.544], [0.0, 6.157, 0.544], [0.0, 9.236, 0.544], [3.079, 3.079, 0.544], [3.079, 6.157, 0.544], [-3.079, 4.618, 1.633], [-3.079, 7.696, 1.633], [0.0, 1.539, 1.633], [0.0, 4.618, 1.633], [0.0, 7.696, 1.633], [0.0, 10.775, 1.633], [3.079, 4.618, 1.633], [3.079, 7.696, 1.633], [4.618, 7.696, 2.721], [-1.539, 4.618, 2.721], [-4.618, 4.618, 2.721], [1.539, 1.539, 2.721], [1.539, 4.618, 2.721], [1.539, 7.696, 2.721], [-1.539, 7.696, 2.721], [4.618, 4.618, 2.721], [-1.539, 3.079, 3.81], [-1.539, 6.157, 3.81], [-4.618, 6.157, 3.81], [1.539, 3.079, 3.81], [1.539, 6.157, 3.81], [1.539, 9.236, 3.81], [-1.539, 9.236, 3.81], [4.618, 6.157, 3.81], [0.001, -0.003, 4.895], [0.002, 3.076, 4.89], [-3.078, 3.076, 4.898], [-3.078, 6.152, 4.902], [3.079, 3.077, 4.9], [3.079, 6.157, 4.902], [0.0, 6.155, 4.896], [-0.001, 9.233, 4.889], [-0.004, 7.7, 5.98], [0.005, 1.542, 5.98], [-0.002, 10.767, 5.982], [0.003, 4.609, 5.982], [-3.078, 7.694, 5.997], [3.078, 7.699, 5.999], [3.079, 4.616, 6.001], [-3.08, 4.609, 6.001], [-1.524, 1.548, 7.07], [1.523, 7.705, 7.072], [-1.525, 4.602, 7.074], [-1.53, 7.694, 7.076], [1.524, 10.758, 7.077], [1.534, 1.536, 7.076], [1.531, 4.61, 7.079], [-1.528, 10.767, 7.078], [4.645, 6.168, 8.152], [-1.519, 6.141, 8.154], [1.513, 6.168, 8.153], [-4.639, 6.141, 8.155], [-1.531, 9.229, 8.188], [1.54, 3.071, 8.187], [-1.521, 3.072, 8.192], [1.514, 9.228, 8.198], [3.08, 6.188, 9.169], [-3.079, 6.129, 9.184], [3.075, 9.234, 9.258], [-3.071, 9.223, 9.271], [-0.006, 6.154, 9.276], [-6.153, 6.157, 9.279], [0.023, 3.068, 9.293], [-0.021, 9.216, 9.31], [3.086, 4.674, 10.241], [-3.064, 7.636, 10.266], [3.07, 7.7, 10.306], [-3.078, 4.61, 10.305], [0.032, 4.593, 10.397], [-0.018, 10.752, 10.416], [0.043, 1.548, 10.414], [-0.05, 7.688, 10.436], [1.644, 5.018, 11.369], [4.536, 5.031, 11.348], [4.586, 7.448, 11.386], [1.569, 7.42, 11.425], [-4.566, 4.887, 11.431], [-4.486, 7.31, 11.431], [-1.573, 4.852, 11.427], [-1.666, 7.223, 11.455], [-0.19, 9.23, 12.861], [0.17, 3.082, 12.866], [3.165, 4.216, 13.38], [4.55, 6.286, 13.532], [-2.847, 8.039, 13.517], [3.14, 9.23, 13.443], [-4.819, 6.095, 14.181], [1.407, 6.25, 14.211], [-1.15, 10.656, 15.865], [0.857, 8.612, 15.574], [-0.923, 4.23, 15.509], [1.707, 3.075, 15.909], [-1.62, 6.982, 15.958], [4.622, 7.713, 16.108], [-3.685, 4.135, 16.988], [-5.287, 6.537, 17.101], [3.113, 4.373, 17.996], [1.578, 6.788, 17.861], [-0.604, 9.33, 18.821], [-0.473, 3.977, 18.533], [-3.673, 7.927, 18.979], [-1.043, 6.535, 19.666], [3.276, 8.543, 19.311], [-0.744, 0.394, 19.498], [-3.576, 4.947, 20.256], [2.587, 4.784, 20.81], [0.996, 8.089, 21.264], [-0.963, 10.337, 21.55], [0.984, 2.039, 21.516], [-0.437, 4.669, 22.009]]}, "structure_relaxed_in_r2scan": {"lattice_angstrom": [[6.157, 6.157, 0.0], [-6.157, 6.157, 0.0], [0.869, -0.293, 37.101]], "species": ["Er", "Er", "Pt", "Pt", "Er", "Er", "Er", "Er", "Er", "Pt", "Pt", "Pt", "Si", "Si", "Si", "Si", "Si", "Si", "Si", "Si", "C", "C", "C", "C", "C", "C", "C", "C", "Si", "Si", "Si", "Si", "Si", "Si", "Si", "Si", "C", "C", "C", "C", "C", "C", "C", "C", "Si", "Si", "Si", "Si", "Si", "Si", "Si", "Si", "C", "C", "C", "C", "C", "C", "C", "C", "Si", "Si", "Si", "Si", "Si", "Si", "Si", "Si", "C", "C", "C", "C", "C", "C", "C", "C", "Si", "Si", "Si", "Si", "Si", "Si", "Si", "Si", "C", "C", "C", "C", "C", "C", "C", "C", "Si", "Si", "Si", "Si", "Si", "Si", "Si", "Si", "C", "C", "C", "C", "C", "C", "C", "C", "Si", "Si", "Si", "Si", "Si", "Si", "Si", "Si", "C", "C", "C", "C", "C", "C", "C", "C", "Si", "Si", "Si", "Si", "Si", "Si", "Si", "Si", "C", "C", "C", "C", "C", "C", "C", "C", "Si", "Si", "Si", "Si", "Si", "Si", "Si", "Si", "C", "C", "C", "C", "C", "C", "C", "C", "Si", "Si", "Si", "Si", "Si", "Si", "Si", "Si", "C", "C", "C", "C", "C", "C", "C", "C", "Si", "Si", "Si", "Si", "Si", "Si", "Si", "Si", "Er", "Er", "Si", "Pt", "Pt", "Er", "Er", "Er", "Er", "Pt", "Pt", "Er", "Er", "Er", "Er", "Pt", "Pt", "Er", "Er", "Er", "Er", "Pt", "Pt", "Er", "Er", "Er", "Er", "Pt", "Pt", "Er"], "cartesian_positions_angstrom": [[-3.305, 8.231, -15.02], [3.339, 8.035, -15.008], [0.946, 6.658, -14.123], [-4.195, 4.195, -14.5], [6.035, 6.014, -14.415], [2.972, 5.006, -12.929], [0.016, 2.68, -12.758], [0.055, 9.025, -12.495], [-3.104, 5.634, -12.488], [-3.15, 8.235, -12.131], [3.154, 7.695, -12.141], [-0.124, 5.139, -12.054], [4.369, 4.608, -10.412], [1.426, 7.684, -10.357], [-4.41, 4.569, -10.32], [1.358, 1.544, -10.365], [-1.37, 1.517, -10.377], [-1.422, 7.698, -10.365], [1.662, 4.637, -10.353], [-1.665, 4.61, -10.286], [-4.622, 6.154, -9.272], [4.621, 6.142, -9.289], [-1.536, 9.245, -9.267], [1.538, 9.213, -9.227], [1.523, 3.084, -9.258], [1.534, 6.168, -9.24], [-1.535, 3.054, -9.249], [-1.537, 6.175, -9.231], [-0.006, 12.292, -8.184], [-0.009, 9.252, -8.166], [3.086, 6.172, -8.181], [-3.084, 9.229, -8.183], [-3.086, 6.18, -8.167], [3.084, 9.214, -8.158], [0.002, 6.16, -8.156], [0.0, 3.085, -8.162], [-3.08, 4.621, -7.089], [3.08, 4.621, -7.095], [-0.001, 1.531, -7.089], [-0.003, 7.705, -7.075], [-0.001, 10.778, -7.071], [-3.083, 7.705, -7.072], [3.084, 7.691, -7.066], [-0.003, 4.62, -7.07], [-1.543, 10.777, -5.992], [-1.54, 7.7, -5.988], [-4.616, 4.62, -5.991], [1.538, 7.698, -5.988], [-1.543, 4.62, -5.989], [1.534, 1.54, -5.991], [1.543, 4.619, -5.993], [-1.534, 1.536, -5.987], [-1.539, 3.079, -4.899], [-1.541, 6.159, -4.898], [-4.617, 6.158, -4.898], [1.538, 3.08, -4.9], [1.539, 6.157, -4.898], [1.54, 9.238, -4.898], [-1.54, 9.239, -4.898], [4.618, 6.156, -4.896], [0.0, 0.0, -3.81], [0.0, 3.079, -3.81], [-3.079, 3.079, -3.81], [-3.079, 6.157, -3.81], [3.079, 3.079, -3.81], [3.079, 6.157, -3.81], [0.0, 6.157, -3.81], [0.0, 9.236, -3.81], [0.0, 1.539, -2.721], [0.0, 4.618, -2.721], [-3.079, 4.618, -2.721], [-3.079, 7.696, -2.721], [3.079, 4.618, -2.721], [3.079, 7.696, -2.721], [0.0, 7.696, -2.721], [0.0, 10.775, -2.721], [1.539, 10.775, -1.633], [1.539, 1.539, -1.633], [4.618, 7.696, -1.633], [-1.539, 4.618, -1.633], [-1.539, 7.696, -1.633], [4.618, 4.618, -1.633], [1.539, 4.618, -1.633], [1.539, 7.696, -1.633], [-4.618, 6.157, -0.544], [1.539, 3.079, -0.544], [-1.539, 3.079, -0.544], [-1.539, 6.157, -0.544], [-1.539, 9.236, -0.544], [4.618, 6.157, -0.544], [1.539, 6.157, -0.544], [1.539, 9.236, -0.544], [-3.079, 3.079, 0.544], [-3.079, 6.157, 0.544], [0.0, 0.0, 0.544], [0.0, 3.079, 0.544], [0.0, 6.157, 0.544], [0.0, 9.236, 0.544], [3.079, 3.079, 0.544], [3.079, 6.157, 0.544], [-3.079, 4.618, 1.633], [-3.079, 7.696, 1.633], [0.0, 1.539, 1.633], [0.0, 4.618, 1.633], [0.0, 7.696, 1.633], [0.0, 10.775, 1.633], [3.079, 4.618, 1.633], [3.079, 7.696, 1.633], [4.618, 7.696, 2.721], [-1.539, 4.618, 2.721], [-4.618, 4.618, 2.721], [1.539, 1.539, 2.721], [1.539, 4.618, 2.721], [1.539, 7.696, 2.721], [-1.539, 7.696, 2.721], [4.618, 4.618, 2.721], [-1.539, 3.079, 3.81], [-1.539, 6.157, 3.81], [-4.618, 6.157, 3.81], [1.539, 3.079, 3.81], [1.539, 6.157, 3.81], [1.539, 9.236, 3.81], [-1.539, 9.236, 3.81], [4.618, 6.157, 3.81], [-0.001, -0.002, 4.898], [0.001, 3.078, 4.892], [-3.08, 3.077, 4.901], [-3.079, 6.153, 4.905], [3.078, 3.077, 4.903], [3.078, 6.158, 4.905], [-0.001, 6.156, 4.898], [-0.003, 9.235, 4.892], [-0.008, 7.701, 5.982], [0.001, 1.543, 5.983], [-0.007, 10.767, 5.985], [0.0, 4.61, 5.985], [-3.08, 7.694, 6.0], [3.075, 7.699, 6.002], [3.077, 4.616, 6.004], [-3.083, 4.61, 6.004], [-1.528, 1.547, 7.078], [1.518, 7.705, 7.076], [-1.529, 4.604, 7.079], [-1.534, 7.7, 7.084], [1.517, 10.76, 7.081], [1.529, 1.54, 7.081], [1.529, 4.61, 7.084], [-1.533, 10.766, 7.088], [4.638, 6.164, 8.163], [-1.522, 6.148, 8.157], [1.508, 6.168, 8.156], [-4.648, 6.146, 8.158], [-1.539, 9.23, 8.2], [1.539, 3.071, 8.188], [-1.529, 3.074, 8.19], [1.508, 9.228, 8.193], [3.069, 6.177, 9.179], [-3.084, 6.138, 9.183], [3.064, 9.236, 9.254], [-3.081, 9.222, 9.291], [-0.011, 6.154, 9.289], [-6.157, 6.157, 9.294], [0.017, 3.07, 9.293], [-0.024, 9.219, 9.322], [3.069, 4.668, 10.273], [-3.077, 7.638, 10.292], [3.064, 7.696, 10.293], [-3.089, 4.619, 10.28], [0.025, 4.594, 10.392], [-0.024, 10.753, 10.435], [0.026, 1.548, 10.415], [-0.041, 7.69, 10.458], [1.615, 4.991, 11.405], [4.522, 5.023, 11.393], [4.567, 7.486, 11.404], [1.586, 7.436, 11.443], [-4.559, 4.878, 11.435], [-4.51, 7.323, 11.454], [-1.584, 4.839, 11.431], [-1.665, 7.21, 11.48], [-0.171, 9.265, 12.843], [0.144, 3.067, 12.907], [3.202, 4.234, 13.448], [4.567, 6.306, 13.514], [-2.764, 8.049, 13.516], [3.133, 9.233, 13.487], [-4.766, 6.137, 14.164], [1.441, 6.27, 14.176], [-1.077, 10.703, 15.816], [0.856, 8.636, 15.553], [-0.885, 4.229, 15.458], [1.753, 3.117, 15.903], [-1.592, 7.0, 15.888], [4.692, 7.734, 16.042], [-3.613, 4.133, 16.879], [-5.198, 6.554, 16.984], [3.164, 4.346, 17.914], [1.62, 6.794, 17.772], [-0.564, 9.283, 18.635], [-0.47, 4.012, 18.423], [-3.662, 7.941, 18.886], [-0.993, 6.566, 19.62], [3.34, 8.519, 19.138], [-0.693, 0.349, 19.281], [-3.428, 4.902, 20.109], [2.592, 4.895, 20.618], [1.019, 8.141, 21.113], [-0.994, 10.365, 21.272], [0.935, 2.133, 21.338], [-0.364, 4.768, 21.926]]}}], "notes_on_the_results": {"notes": ["the search could add or remove atoms at the chemical potentials given, as if from a reservoir, and the interface energy includes what that gained; had the two crystals been their only source, with pure elements left over, the same cells would give 2.24 J/m², or less if those elements reacted in turn"]}, "run_times": ["structure search with the learned potential PET-MAD (210 atoms): 846 s on 16 vCPUs (Intel Xeon).", "r²SCAN relaxation in our DFT code (210 atoms): 302 s on 16 vCPUs (Intel Xeon).", "r²SCAN single point in our DFT code (210 atoms): 1,749 s on 16 vCPUs (Intel Xeon)."]}